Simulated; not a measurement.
{"formula": "Au(SeO3)Cl", "space_group": "P-1", "property": "band gap", "method": {"name": "HSE06, without phonons or spin–orbit coupling, but for the values that name the coupling", "program": "dft", "known_error": "In our tests on 150 semiconductors to which it gave 1 to 4 eV, HSE06 missed the measured gap by 0.3 eV on average, and was up to about 1 eV too narrow in ionic ones."}, "notes": ["HSE06's band edges were sought on its k-mesh, at points where the ground state's bands lie at or near their edges, and where its own levels pointed to a narrower gap. So a place that symmetry doesn't fix is usually taken from those bands, and is only rough.", "The change that spin–orbit coupling makes to the gap is from HSE06 made self-consistent with it.", "In our tests on 16 gaps under 4 eV, HSE06 with the coupling was 0.2 eV narrower than measured on average, and it can be 1 eV narrower in an ionic crystal.", "Coordinates of k are in the reciprocal axes of the conventional cell."], "structure": {"cell": {"a": 4.171, "b": 9.725, "c": 10.543, "alpha": 80.25, "beta": 87.65, "gamma": 86.92}, "sites": [["Au", "1a", 0, 0, 0], ["Au", "1b", 0, 0, 0.5], ["Au", "2i", 0.003, 0.5801, 0.1864], ["Se", "2i", 0.2212, 0.7134, 0.8982], ["Se", "2i", 0.3072, 0.1337, 0.7263], ["Cl", "2i", 0.2719, 0.1992, 0.432], ["Cl", "2i", 0.357, 0.497, 0.654], ["O", "2i", 0.0288, 0.7628, 0.2457], ["O", "2i", 0.0864, 0.0043, 0.6831], ["O", "2i", 0.0695, 0.3982, 0.1261], ["O", "2i", 0.0886, 0.1706, 0.0699], ["O", "2i", 0.3447, 0.6468, 0.0502], ["O", "2i", 0.3766, 0.0459, 0.8788]], "relaxed_in": "r²SCAN+rVV10", "starting_structure": "a measured one from the Crystallography Open Database"}, "values": {"band_gap_eV": 2.76, "gap_type": "indirect", "valence_top_at": "zone-boundary point k = (0.5, 0.5, 0.5)", "conduction_bottom_at": "zone-boundary point k = (0.5, 0, 0.5)", "least_direct_gap_eV": 2.88, "least_direct_gap_at": "near k = (0.47, 0.07, 0.4)", "band_gap_with_spin_orbit_eV": 2.82, "least_direct_gap_with_spin_orbit_eV": 2.91}, "ground_state": {"method": "r²SCAN+rVV10", "program": "dft", "energy_above_hull_meV_per_atom": 0, "band_gap_eV": 1.7, "band_gap_with_spin_orbit_eV": 1.71, "magnetic_order": "none"}, "run_times": {"this_property": ["HSE06 single point with band energies, 2 runs (24 atoms): 43 s (12 k-points, bands at 1 k-point) and 61 s (24 k-points, bands at 5 k-points) on 16 vCPUs (AMD EPYC).", "HSE06+SOC single point with band energies (24 atoms, 12 k-points, bands at 1 k-point): 2.5 min on 32 vCPUs (AMD EPYC).", "Together these used 1.8 vCPU-hours."]}}